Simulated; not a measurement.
{"formula": "ScAlN2", "space_group": "Pmc2_1", "property": "band gap under pressure", "method": {"name": "r²SCAN, from cells of slightly less and more volume with the shape and atoms relaxed, at 0 K", "program": "dft", "known_error": "In our tests of r²SCAN on nine mostly stiff crystals without moments, the gap's dE/d ln V was on average 1.0 eV from the measured one and its dE/dP 7 meV per GPa, though a soft crystal's error per GPa can be many times that."}, "notes": ["The remaining notes are on the crystal's structure and ground state.", "The gap in r²SCAN is typically 20 to 30% too narrow, by our tests."], "caution": "Some of these results are doubtful; see the notes after them.", "structure": {"cell": {"a": 3.323, "b": 5.904, "c": 4.952}, "sites": [["Sc", "2a", 0, 0.1755, 0], ["Al", "2b", 0.5, 0.3403, 0.4814], ["N", "2a", 0, 0.1831, 0.5643], ["N", "2b", 0.5, 0.3594, 0.1015]], "relaxed_in": "r²SCAN", "starting_structure": "an ordered model of a disordered alloy, made by putting other elements into a structure from the Materials Project or the Crystallography Open Database and relaxing it with the learned potential PET-OMat"}, "values": {"gap_slope_with_pressure_meV_per_GPa": null, "gap_slope_with_log_volume_eV": null, "least_direct_gap_slope_with_log_volume_eV": null, "hydrostatic_bulk_modulus_GPa": 143}, "ground_state": {"method": "r²SCAN", "program": "dft", "energy_above_hull_meV_per_atom": 197, "band_gap_eV": 3.42, "magnetic_order": "none"}, "notes_on_the_results": {"notes": ["With 2% less and more volume (steps of 0.02 in ln V), and the shape and atoms relaxed, the pressure changes by +2.75 and −2.98 GPa, which is a bulk modulus of 143 GPa. Each 1% of volume changes a by 0.11%, b by −0.06% and c by 0.94%.", "The r²SCAN gap changes by −13 meV when squeezed and by +4 meV when stretched. Those make no single slope. The squeezed side alone gives a dE/d ln V of 0.64 eV and the stretched side 0.19, and neither counts as a result.", "The least direct gap changes by +20 meV when squeezed and by +4 meV when stretched. Those make no single slope. The squeezed side alone gives a dE/d ln V of −1.02 eV and the stretched side 0.19, and neither counts as a result.", "The remaining notes are on the crystal's structure and ground state.", "Another structure of this formula, one from the Materials Project in space group Pna2_1, lies 20 meV per atom below the crystal."]}, "run_times": {"this_property": ["r²SCAN relaxation in a fixed cell, 8 runs (8 atoms, 400 k-points): from 6 s (2 steps) to 11 s (4 steps) on 16 vCPUs (AMD EPYC), summing to 67 s.", "r²SCAN single point with band energies, 3 runs (8 atoms, 90 k-points, bands at 70 k-points): 8 s each on 4 vCPUs (AMD EPYC), summing to 24 s.", "Together these used 19 vCPU-minutes."]}}